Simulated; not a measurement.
{"formula": "CoTi2O5", "space_group": "Cmcm", "property": "band gap", "method": {"name": "HSE06, without phonons or spin–orbit coupling", "program": "dft", "known_error": "In our tests on 44 magnetic insulators of 3d metals, HSE06 missed the measured gap, mostly an edge of absorption, by 0.7 eV on average, and was usually too wide."}, "notes": ["Whether the gap is direct is judged in the zone of the magnetic cell, which is twice as large as the crystal's primitive cell and folds its bands.", "Excitations within a partly filled d shell can absorb light far below this gap.", "The remaining notes are on the crystal's structure and ground state.", "r²SCAN+U can choose the wrong magnetic order, or give one to a crystal that really has none."], "structure": {"cell": {"a": 3.725, "b": 9.754, "c": 10.114}, "sites": [["Co", "4c", 0, 0.1906, 0.25], ["Ti", "8f", 0, 0.1337, 0.5673], ["O", "4c", 0, 0.786, 0.25], ["O", "8f", 0, 0.0466, 0.1114], ["O", "8f", 0, 0.3137, 0.0599]], "relaxed_in": "r²SCAN+U (U = 2.3 eV on Co and 1.4 eV on Ti)", "starting_structure": "a calculated one from the Materials Project"}, "values": {"band_gap_eV": 3.18, "gap_type": "direct", "least_direct_gap_eV": 3.18, "sizes_of_the_largest_moments_within_atomic_spheres_μB": {"Co": 2.56}}, "ground_state": {"method": "r²SCAN+U", "program": "dft", "energy_above_hull_meV_per_atom": 0, "band_gap_eV": 2.38, "magnetic_order": "antiferromagnetic"}, "run_times": {"this_property": ["HSE06 single point with band energies (32 atoms, 24 k-points, bands at 5 k-points, spin-polarised): 2.5 min on 16 vCPUs (Intel Xeon)."]}}